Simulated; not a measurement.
{"formula": "Na4PaNp3N8", "space_group": "R-3m", "property": "band gap", "method": {"name": "HSE06, without phonons or spin–orbit coupling", "program": "dft", "known_error": "We have no test on such magnets, and in our tests on four magnetic dioxides of actinides HSE06 missed the measured gap by 0.3 eV on average."}, "notes": ["Whether the gap is direct is left open, since the calculated cell is nearly 4 copies of a smaller one, whose bands it folds together.", "HSE06 with spin–orbit coupling isn't set up here for magnets.", "Spin–orbit coupling, which is left out, splits a partly filled f shell, and may change this gap markedly.", "The remaining notes are on the crystal's structure and ground state.", "Few compounds of Pa have been made, so a missing competing phase is likelier than usual.", "A partly filled 5f shell has several states in r²SCAN, and a calculation can end in one that is up to 0.1 eV per atom above the lowest, with another gap and another ranking of the magnetic orders. In our tests, r²SCAN's volumes for metals with moments on uranium, plutonium or americium ran from 6% too small to 15% too large.", "The ground state's moments on neptunium are the spins alone, without the orbital moments that spin–orbit coupling brings. The real moments on neptunium, and their order, may be quite different, and in many such metals they vanish.", "DFT can miss strong correlation in the 5f bands of protactinium and neptunium, so the real states at the Fermi level may be quite different.", "The ground state's two gaps alone don't show whether spin–orbit coupling has inverted the bands.", "r²SCAN can give a metal moments that are too large, or that the real one lacks, and can choose the wrong order."], "caution": "Some of these results are doubtful; see the notes after them.", "values": {"band_gap_eV": 1.8, "gap_type": null, "least_direct_gap_eV": null, "band_gap_with_spin_orbit_eV": null}, "structure": {"cell": {"a": 7.024, "c": 16.831}, "sites": [["Na", "3a", 0, 0, 0], ["Na", "9e", 0.5, 0, 0], ["Pa", "3b", 0, 0, 0.5], ["Np", "9d", 0.5, 0, 0.5], ["N", "6c", 0, 0, 0.2277], ["N", "18h", 0.1647, 0.8353, 0.1055]], "relaxed_in": "r²SCAN", "starting_structure": "a calculated one from the Alexandria database"}, "ground_state": {"method": "r²SCAN", "program": "dft", "energy_above_hull_meV_per_atom": 28, "band_gap_eV": 0.0, "band_gap_with_spin_orbit_eV": 0.07, "magnetic_order": "ferromagnetic", "kind_of_order_is_decided_in_this_method": false}, "notes_on_the_results": {"notes": ["HSE06's state is the lower of two that were found with the d or f orbitals filled differently, by 7 meV per atom.", "The structure was relaxed as a metal's, since r²SCAN leaves it no gap.", "The remaining notes are on the crystal's structure and ground state.", "The magnetic order is undecided, since the lowest states are too close to rank with confidence.", "The ground state's bands, in r²SCAN, touch or overlap only slightly, and that functional can close a real gap."]}, "run_times": {"this_property": ["HSE06 single point with band energies, 2 runs (16 atoms, 4×4×4 k-mesh, bands at 4 k-points, spin-polarised): 6.8 to 11 min each on 16 vCPUs (Intel Xeon).", "PBEsol+U single point, 2 runs (16 atoms, 16 k-points, spin-polarised): 9 to 21 s each on 4 vCPUs (Intel Xeon).", "PBEsol+U search for the lowest filling of the orbitals (16 atoms, 16 k-points, spin-polarised, light settings): 48 s on 4 vCPUs (Intel Xeon).", "Together these used 4.9 vCPU-hours."]}}